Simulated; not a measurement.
{"formula": "SeO2", "space_group": "Pmc2_1", "property": "dielectric response", "method": {"name": "r²SCAN perturbation theory for the field, and r²SCAN+rVV10 finite displacements for the vibrations, at 0 K", "program": "dft", "known_error": "In our tests against measurements, in r²SCAN, electronic permittivities of main-group and closed-shell compounds were typically 4% too high (65 crystals), and static ones under 20 were 4% off (85, mostly measured at room temperature)."}, "notes": ["The indices and the reflectance, at normal incidence, hold well below the gap and above the vibrations, and the polarisability is by Clausius and Mossotti's relation. A single permittivity is a mean over directions, and the single index and the reflectance follow from the mean electronic permittivity. The principal indices are listed lowest first, and the birefringence is their spread.", "Tensors have x along a and y in the plane of a and b, and a Born tensor is that of the atom at its site's listed position, with a row for each direction of the field. An element's sites are numbered in the structure's order.", "The listed frequencies are harmonic, at Γ and transverse, with each degenerate set given once. Stability away from Γ wasn't calculated.", "The static permittivity is for a cell that keeps its shape, so it leaves out any part from a piezoelectric strain.", "The remaining notes are on the crystal's structure and ground state.", "The gap in r²SCAN+rVV10 is typically 20 to 30% too narrow, by our tests."], "caution": "The crystal's structure or ground state is in some doubt; see the notes after the results.", "structure": {"cell": {"a": 5.081, "b": 4.497, "c": 14.603}, "sites": [["Se", "2a", 0, 0.0251, 0], ["Se", "2a", 0, 0.4576, 0.2522], ["Se", "2b", 0.5, 0.1651, 0.6892], ["Se", "2b", 0.5, 0.4122, 0.9418], ["O", "2a", 0, 0.1024, 0.2322], ["O", "2a", 0, 0.3265, 0.474], ["O", "2b", 0.5, 0.0255, 0.5863], ["O", "2b", 0.5, 0.4429, 0.3397], ["O", "4c", 0.2489, 0.4408, 0.669], ["O", "4c", 0.2501, 0.1365, 0.9195]], "relaxed_in": "r²SCAN+rVV10", "starting_structure": "a calculated one from the Materials Project"}, "values": {"static_permittivity": 10.2, "electronic_permittivity": 3.98, "ionic_permittivity": 6.27, "refractive_index": 1.99, "principal_refractive_indices": [1.831, 1.975, 2.164], "birefringence": 0.334, "reflectance_below_the_gap": 0.11, "electronic_polarisability_Å3_per_formula_unit": 4.96, "static_permittivity_tensor": [[18.0, 0, 0], [0, 6.99, 0], [0, 0, 5.78]], "electronic_permittivity_tensor": [[4.68, 0, 0], [0, 3.9, 0], [0, 0, 3.35]], "born_charges_e": [{"site": "Se1", "mean": 3.52, "tensor": [[4.44, 0, 0], [0, 3.52, -0.75], [0, -0.45, 2.61]]}, {"site": "Se2", "mean": 3.55, "tensor": [[4.43, 0, 0], [0, 3.5, -0.9], [0, -0.35, 2.73]]}, {"site": "Se3", "mean": 3.48, "tensor": [[4.36, 0, 0], [0, 3.35, -0.05], [0, 1.23, 2.72]]}, {"site": "Se4", "mean": 3.5, "tensor": [[4.49, 0, 0], [0, 3.49, 0.03], [0, -1.1, 2.51]]}, {"site": "O1", "mean": -1.61, "tensor": [[-1.33, 0, 0], [0, -2.69, -0.54], [0, 0.18, -0.82]]}, {"site": "O2", "mean": -1.64, "tensor": [[-1.42, 0, 0], [0, -2.63, 0.7], [0, -0.1, -0.86]]}, {"site": "O3", "mean": -1.67, "tensor": [[-1.41, 0, 0], [0, -1.21, -0.77], [0, -0.48, -2.38]]}, {"site": "O4", "mean": -1.62, "tensor": [[-1.44, 0, 0], [0, -1.09, -0.67], [0, -0.14, -2.32]]}, {"site": "O5", "mean": -1.88, "tensor": [[-3.02, 1.56, 0.83], [1.08, -1.53, -0.3], [0.62, -0.47, -1.08]]}, {"site": "O6", "mean": -1.88, "tensor": [[-3.03, -1.56, 0.77], [-1.07, -1.59, 0.34], [0.56, 0.49, -1.01]]}], "infrared_active_frequencies_cm-1": [33, 37, 45, 52, 68, 79, 107, 117, 122, 125, 138, 145, 150, 152, 170, 176, 176, 187, 193, 245, 260, 263, 267, 267, 270, 273, 275, 289, 302, 303, 308, 344, 345, 353, 355, 493, 509, 512, 521, 575, 591, 592, 594, 694, 706, 714, 717, 891, 913, 916, 919, 921, 932, 933, 933], "permittivity_that_each_adds": [0.1, 0.0, 0.02, 0.03, 0.0, 0.0, 0.0, 0.12, 0.03, 0.02, 0.01, 0.0, 0.61, 0.0, 0.03, 0.02, 0.14, 0.0, 0.0, 0.26, 0.84, 1.6, 0.01, 0.06, 0.16, 0.06, 0.1, 0.01, 0.04, 0.32, 0.0, 0.0, 0.0, 0.01, 0.0, 0.41, 0.56, 0.01, 0.0, 0.1, 0.05, 0.0, 0.03, 0.1, 0.0, 0.21, 0.06, 0.06, 0.02, 0.02, 0.0, 0.01, 0.0, 0.0, 0.02], "other_optical_frequencies_cm-1": [32, 36, 121, 144, 188, 192, 244, 257, 277, 279, 494, 510, 515, 517], "highest_polar_longitudinal_frequency_cm-1": 958}, "measured": ["Measured on SeO2 (P42/mbc): refractive index 1.76 (at 589 nm).", "Measured on SeO2 (P42/mbc): size of the birefringence 0.03 (at 589 nm)."], "ground_state": {"method": "r²SCAN+rVV10", "program": "dft", "energy_above_hull_meV_per_atom": 5, "magnetic_order": "none"}, "notes_on_the_results": {"notes": ["Of the 6.27 that the ions add to the mean permittivity, 1.60 comes from the vibration at 263 cm⁻¹ (kinetic energy 84% O and 16% Se), 0.84 from that at 260 cm⁻¹ (91% O) and 0.61 from that at 150 cm⁻¹ (98% O). The lowest vibration that adds 0.1 or more is at 33 cm⁻¹ (73% Se and 27% O), and adds 0.10. The polar vibrations' mean frequency, weighted by what each adds and taken over inverse squares, is 170 cm⁻¹.", "The lowest optical vibration's kinetic energy is 74% Se and 26% O, and the highest one's 85% O and 15% Se.", "The remaining notes are on the crystal's structure and ground state.", "The crystal lies 5 meV per atom above another structure of this formula, a measured one (COD 9008418) in space group P4_2/mbc."]}, "run_times": {"this_property": ["r²SCAN+rVV10 finite-difference Γ-point phonons with their ground state (24 atoms, 32 k-points): 20 min on 16 vCPUs (AMD EPYC).", "r²SCAN DFPT permittivity and Born charges with their ground state (24 atoms, 32 k-points, 128-point k-mesh for the field's response in a reduced basis): 3.1 min on 16 vCPUs (AMD EPYC).", "Together these used 6.3 vCPU-hours."]}}